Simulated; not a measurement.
{"formula": "Bi2GeSe4", "space_group": "R-3m", "property": "effective masses", "method": {"name": "HSE06 with spin–orbit coupling and without phonons, as the bare bands' conductivity masses, averaged over each edge's carriers at 300 K", "program": "dft"}, "notes": ["Coordinates of k are in the reciprocal axes of the conventional cell.", "The remaining notes are on the crystal's structure and ground state.", "The ground state's two gaps alone don't show whether spin–orbit coupling has inverted the bands.", "Without spin–orbit coupling, the gap in r²SCAN+rVV10 of a compound of Pb, Bi or Po can be far wider than the real one, as it is in PbTe and Bi₂Te₃.", "With spin–orbit coupling a gap in r²SCAN+rVV10 is usually too narrow, unless the bands are inverted, so it needn't be nearer the real one than the gap without."], "caution": "Some of these results are doubtful; see the notes after them.", "structure": {"cell": {"a": 4.092, "c": 39.117}, "sites": [["Bi", "6c", 0, 0, 0.4237], ["Ge", "3a", 0, 0, 0], ["Se", "6c", 0, 0, 0.1307], ["Se", "6c", 0, 0, 0.2935]], "relaxed_in": "r²SCAN+rVV10", "starting_structure": "a calculated one from the Alexandria database"}, "values": {"electron_mass_mₑ": 0.17, "electron_mass_in_the_lightest_direction_mₑ": 0.12, "electron_mass_in_the_heaviest_direction_mₑ": 0.54, "electron_density_of_states_mass_mₑ": 0.17, "effective_density_of_conduction_states_at_300_K_per_cm3": 1.7e+18, "hole_mass_mₑ": 0.24, "hole_mass_in_the_lightest_direction_mₑ": 0.18, "hole_mass_in_the_heaviest_direction_mₑ": 0.56, "hole_density_of_states_mass_mₑ": 0.22, "effective_density_of_valence_states_at_300_K_per_cm3": 2.6e+18}, "ground_state": {"method": "r²SCAN+rVV10", "program": "dft", "energy_above_hull_meV_per_atom": 27, "magnetic_order": "none"}, "notes_on_the_results": {"notes": ["Electrons at 300 K, from the DFT code's levels in HSE06, with spin–orbit coupling. The sums are on a k-mesh of 37,632 points, which is filled where there are carriers. HSE06's levels were found at 27 distinct points, and give a gap of 0.32 eV. The electrons lie in one valley at the zone-boundary point k = (0, 0, 1.5).", "Over all their valleys, the conductivity mass is 0.12 mₑ in the ab plane and 0.54 along c, with a harmonic mean of 0.17. The density-of-states mass is 0.17 mₑ, and so the complexity factor is 1.0, which is that mass over the conductivity mass's harmonic mean in all three directions, both unrounded, to the power 3/2. Among the calculated states within 0.1 eV of the edge, the next band lies at least 0.64 eV higher at the same wavevector.", "The least direct gap is only 0.32 eV. Light masses often go nearly as that gap, and then share HSE06's error in it. Their mean at 300 K can be well above the mass at the edge itself.", "Holes at 300 K, from the DFT code's levels in HSE06, with spin–orbit coupling. The sums are on a k-mesh of 27,648 points, which is filled where there are carriers. HSE06's levels were found at 120 distinct points, and give a gap of 0.32 eV. Of the holes, 95% lie in one valley at the zone-boundary point k = (0, 0, 1.5) and 5% in six valleys near k = (0, 0.32, 1.41), 0.14 eV further from the gap.", "Over all their valleys, the conductivity mass is 0.18 mₑ in the ab plane and 0.56 along c, with a harmonic mean of 0.24. The density-of-states mass is 0.22 mₑ, and so the complexity factor is 0.9, which is that mass over the conductivity mass's harmonic mean in all three directions, both unrounded, to the power 3/2. Among the calculated states within 0.1 eV of the edge and the valleys within 0.2 eV, the next band lies at least 0.87 eV lower at the same wavevector.", "HSE06 can misplace one valley against another by 0.1 eV. The assured values, the least that are left with any one moved that far, though none beyond 0.2 eV is moved towards the edge, are 0.21 mₑ for the density-of-states mass and 0.9 for the complexity factor. With such a move either way, of the farther valleys too, or with none, the conductivity mass is estimated at 0.18 to 0.28 mₑ in whichever direction is then lightest, and 0.32 to 0.59 in the heaviest.", "The sums are corrected by the error that their k-mesh leaves in r²SCAN, which changes the mean mass by 3%."], "on_the_method": {"known_error": "We have no test on so narrow a gap, and in our tests on 15 crystals without moments and with gaps over 1 eV, HSE06's electron masses were typically 10% from the measured ones, while holes' are less sure."}}, "run_times": {"this_property": ["HSE06 single point with band energies (7 atoms, 100 k-points, bands at 4 k-points): 54 s on 16 vCPUs (AMD EPYC).", "r²SCAN single point with band energies, 2 runs (7 atoms, 49 k-points, bands at 77 k-points): 12 s each on 4 vCPUs (AMD EPYC).", "r²SCAN+SOC single point with band energies, 33 runs (7 atoms, 49 k-points): from 17 s (bands at 37 k-points) to 50 s (bands at 67 k-points) on 16 vCPUs, summing to 16 min.", "r²SCAN+SOC single point with band energies, 11 runs (7 atoms, 49 k-points): from 11 s (bands at 1 k-point) to 51 s (bands at 17 k-points) on 4 vCPUs, summing to 5.5 min.", "HSE06+SOC single point with band energies, 14 runs (7 atoms, 49 k-points): from 2.0 min (bands at 3 k-points) to 13 min (bands at 13 k-points) on 16 vCPUs, summing to 1.9 h.", "Together these used 36 vCPU-hours."]}}